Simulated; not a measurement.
{"formula": "Ta3FeRu4", "space_group": "Pmmm", "property": "orbital make-up of the electronic states", "method": {"name": "r²SCAN, with Löwdin's projections of the states", "program": "our DFT code", "known_error": "In our tests on 61 crystals, our DFT code and VASP agreed within 0.05 eV on a centre and 1 point on a share nine times in ten, but another choice of orbitals often changes a share by 10 to 60% of itself, and typically moves a centre by 0.1 eV, or by 0.3 for an early metal's d and 0.7 for a metal's p."}, "notes": ["Our DFT code projects the states on free atoms' orbitals, made orthogonal by Löwdin's method, and our own script averages over energy, so counts and shares are approximate.", "A shell's centre is the mean energy of the middle 80% of its filled states, over all its element's atoms, and its marks are the means around their 10% and 90% points. Its count includes its share of the bonds, so a formally empty shell has one too.", "Energies are from the Fermi level, and states are counted down to −12 eV, or −17 for Ta 5d. A shell may have gaps between its marks, so its centre is a mean and needn't be a level. Weight in a distant band can pull a mark far out, and the centre too.", "Densities of states are of both spins, and are converged to about 5%, except beside narrow peaks and in dips. Those at the Fermi level are averaged over about 0.1 eV, so beside a steep edge they take in its tail.", "The rest of the states lies in shells that aren't named, such as most elements' outer s, or in no orbital, as between the atoms. Most metals' empty p shells aren't projected on, so their neighbours' counts and shares take in part of that weight.", "These states are calculated without spin–orbit coupling, which would split Ta 5d.", "The remaining notes are on the crystal's structure and ground state.", "r²SCAN puts the magnetic metals Cr, Fe and Co too low in energy beside many of their compounds, so one that has been made can seem unstable, most of all where that element is among its competing phases.", "r²SCAN can give a metal moments that are too large, or that the real one lacks, and can choose the wrong order."], "values": {"filled_shells": {"Ta 5d": {"electrons_per_atom": 3.8, "centre_eV": -3.85, "lower_mark_eV": -5.8, "upper_mark_eV": -1.4}, "Fe 3d": {"electrons_per_atom": 6.5, "centre_eV": -3.57, "lower_mark_eV": -5.4, "upper_mark_eV": -1.0}, "Ru 4d": {"electrons_per_atom": 7.3, "centre_eV": -3.54, "lower_mark_eV": -5.6, "upper_mark_eV": -1.6}}, "states_at_the_fermi_level_per_eV_per_atom": 0.46, "mean_states_per_eV_per_atom_in_ranges_from_the_fermi_level": {"−1.5 to 0 eV": 0.44, "−0.3 to 0 eV": 0.35, "0 to 0.3 eV": 0.87, "0 to 1.5 eV": 1.3}, "shares_at_the_fermi_level_percent": {"Ru 4d": 42, "Ta 5d": 30, "Fe 3d": 18, "the rest": 10}, "states_at_the_fermi_level_per_eV_per_atom_of_its_element": {"Ta 5d": 0.36, "Fe 3d": 0.67, "Ru 4d": 0.39}}, "structure": {"cell": {"a": 3.256, "b": 4.297, "c": 8.635}, "sites": [["Ta", "1a", 0, 0, 0], ["Ta", "2r", 0, 0.5, 0.2674], ["Fe", "1c", 0, 0, 0.5], ["Ru", "1f", 0.5, 0.5, 0], ["Ru", "1h", 0.5, 0.5, 0.5], ["Ru", "2s", 0.5, 0, 0.2481]], "relaxed_in": "r²SCAN", "starting_structure": "a calculated one from the Alexandria database"}, "ground_state": {"method": "r²SCAN", "program": "our DFT code", "energy_above_hull_meV_per_atom": 35, "magnetic_order": "antiferromagnetic"}, "notes_on_the_results": {"notes": ["Within 1.5 eV of the Fermi level the density of states, per eV and atom and averaged over about 0.1 eV, is highest (1.47) at +0.65 eV. Within 1.5 eV of the Fermi level it is lowest (0.26) at −0.35 eV."]}, "run_times": {"this_property": ["Our DFT code, r²SCAN single point with density of states (16 atoms, 176 k-points, 1,280-point k-mesh for the density of states, spin-polarised): 79 s on 16 vCPUs (AMD EPYC)."]}}